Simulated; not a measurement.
{"formula": "Li2S", "space_group": "Fm-3m", "property": "relaxed structure and ground state", "method": {"name": "optB86b-vdW", "program": "VASP 6.6.1", "in_general": "The crystal is relaxed with density functional theory in VASP, a plane-wave PAW code, using optB86b-vdW, a nonlocal van der Waals functional, with spin. DFT starts from a learned potential's guess (PET-MAD or PET-OMat) where that lies near the starting structure, and from the starting structure too where the guess goes far. A few collinear magnetic orders are tried wherever a moment survives, and the relaxation keeps the starting symmetry unless such an order lowers it. All this is at 0 K, for perfectly ordered crystals, without zero-point energy, spin–orbit coupling or a Hubbard U. VASP gives the energies, forces and stresses, and our own optimiser moves the atoms and the cell, with the stress corrected for the finite cutoff."}, "structure": {"cell": {"a": 5.679}, "sites": [["Li", "8c", 0.25, 0.25, 0.25], ["S", "4a", 0, 0, 0]], "relaxed_in": "optB86b-vdW", "starting_structure": "a measured one from the Crystallography Open Database", "before_relaxation": {"space_group": "Fm-3m", "cell": {"a": 5.723}, "sites": [["Li", "8c", 0.25, 0.25, 0.25], ["S", "4a", 0, 0, 0]]}}, "values": {"volume_Å3_per_atom": 15.26, "density_g_per_cm3": 1.67, "formation_energy_eV_per_atom": -1.419, "band_gap_eV": 3.39, "least_direct_gap_eV": 4.34, "magnetic_order": "none"}, "measured": ["Measured at an unlisted temperature: a = 5.723 Å (Solid State Ionics, Proc. Symp. A2 Int. Conf. Adv. Mater. 1991, 325, 1992; COD 1539542). The relaxed volume is 2.3% smaller."], "notes_on_the_results": {"notes": ["Relaxed Li₂S: space group Fm-3m, 3 atoms in the primitive cell, 15.26 Å³ per atom, 1.67 g/cm³", "Neighbours: Li has 4 S at 2.46 Å [LiS₄ tetrahedron]. S has 8 Li at 2.46 Å [SLi₈ cube]. The shortest Li–Li distance is 2.84 Å.", "Formation energy: −1.419 eV per atom, from bcc Li (space group Im-3m) and orthorhombic S₈ (space group Fddd).", "Magnetism: no moments survive from a start with parallel spins.", "Band gap (optB86b-vdW): 3.39 eV, indirect, from Γ to X. The least direct gap is 4.34 eV, at Γ."]}, "run_times": {"this_calculation": ["VASP, optB86b-vdW single point, 2 runs (3 atoms): 10 s (432 k-points) and 11 s (5×5×5 k-mesh, spin-polarised, light settings) on 16 vCPUs.", "The learned potential PET-OMat, finite-difference Hessian to precondition DFT's relaxation (3 atoms): 8 s on 4 vCPUs (Intel Xeon).", "VASP, optB86b-vdW relaxation (3 atoms, 5×5×5 k-mesh, 2 steps): 14 s on 16 vCPUs (Intel Xeon).", "VASP, optB86b-vdW single point with band energies (3 atoms, 6×6×6 k-mesh, bands at 56 k-points): 17 s on 16 vCPUs (AMD EPYC).", "Together these used 14 vCPU-minutes."]}}